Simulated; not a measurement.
{"series": "Responses to fields and strains: ZrO2 with 2 X on cation sites and 2 F on anion sites, in a cell of 32 formula units, stress-free", "what_changes": "the element X", "about": "These values are gathered from the members' own records, and the series may have further members that aren't given here. A pair of members is compared in the methods that have both. The methods disagree on it if two put it in opposite orders, each by more than any stated margin, and it's otherwise too close to tell if one is within that margin. Signs are counted likewise. A percentage is null where the mean size is within the margin. Agreement between methods doesn't show that they're right.", "quantities": [{"quantity": "the polar phase's mean static permittivity", "methods_and_checks": ["DFT, for one domain at 0 K, from structures that the learned potential PET-MAD proposed. Each functional has its own relaxations. Against measurements, the static permittivity of stress-free cells in r²SCAN+rVV10 had errors of −31 to +145% (8 values) in HfO2 and its alloys and −11 to +27% (6 values) in ZrO2 and its alloys."], "members": [{"member": "Al", "r²SCAN+rVV10": 25.4, "r²SCAN": 26.1, "PBEsol": 26.7, "LDA": 25.5, "HSE06": 25.1}, {"member": "Ga", "r²SCAN+rVV10": 25.0, "r²SCAN": 25.8, "PBEsol": 26.4, "LDA": 24.8, "HSE06": 24.7}, {"member": "Sc", "r²SCAN+rVV10": 24.2, "r²SCAN": 24.9, "PBEsol": 25.5, "LDA": 23.8, "HSE06": 24.0}, {"member": "Y", "r²SCAN+rVV10": 24.4, "r²SCAN": 25.2, "PBEsol": 25.7, "LDA": 23.9, "HSE06": 24.2}, {"member": "La", "r²SCAN+rVV10": 25.8, "r²SCAN": 26.7, "PBEsol": 27.2, "LDA": 25.4, "HSE06": 25.8}, {"member": "Gd", "r²SCAN+rVV10": 24.7, "r²SCAN": 25.5, "PBEsol": 26.0, "LDA": 24.2, "HSE06": 24.6}], "agreement": {"margin": 0.3, "all methods": {"on_each_member's_sign": {"agree": 6, "disagree": 0}, "on_each_pair's_order": {"agree": 10, "disagree": 0, "too_close_to_tell": 5}}, "r²SCAN against r²SCAN+rVV10": {"on_each_member's_sign": {"agree": 6, "disagree": 0}, "on_each_pair's_order": {"agree": 11, "disagree": 0, "too_close_to_tell": 4}, "mean_difference": 0.783, "mean_absolute_difference_as_percent_of_the_mean_size": 3.1, "mean_absolute_difference_in_changes_between_members_as_percent_of_their_mean_size": 11.5}, "PBEsol against r²SCAN+rVV10": {"on_each_member's_sign": {"agree": 6, "disagree": 0}, "on_each_pair's_order": {"agree": 11, "disagree": 0, "too_close_to_tell": 4}, "mean_difference": 1.33, "mean_absolute_difference_as_percent_of_the_mean_size": 5.4, "mean_absolute_difference_in_changes_between_members_as_percent_of_their_mean_size": 7.1}, "LDA against r²SCAN+rVV10": {"on_each_member's_sign": {"agree": 6, "disagree": 0}, "on_each_pair's_order": {"agree": 11, "disagree": 0, "too_close_to_tell": 4}, "mean_difference": -0.317, "mean_absolute_difference_as_percent_of_the_mean_size": 1.4, "mean_absolute_difference_in_changes_between_members_as_percent_of_their_mean_size": 34.5}, "HSE06 against r²SCAN+rVV10": {"on_each_member's_sign": {"agree": 6, "disagree": 0}, "on_each_pair's_order": {"agree": 12, "disagree": 0, "too_close_to_tell": 3}, "mean_difference": -0.183, "mean_absolute_difference_as_percent_of_the_mean_size": 0.7, "mean_absolute_difference_in_changes_between_members_as_percent_of_their_mean_size": 18.6}}}, {"quantity": "the polar phase's e33, in C/m²", "methods_and_checks": ["DFT, for one domain at 0 K, from structures that the learned potential PET-MAD proposed. Each functional has its own relaxations. Signs are for an axis along the polarisation, as counted from the fluorite structure. This quantity wasn't checked against measurements in HfO2 or ZrO2."], "members": [{"member": "Al", "r²SCAN+rVV10": -1.76, "r²SCAN": -1.57, "PBEsol": -1.67, "LDA": -1.99, "HSE06": -1.48}, {"member": "Ga", "r²SCAN+rVV10": -1.69, "r²SCAN": -1.52, "PBEsol": -1.6, "LDA": -1.81, "HSE06": -1.45}, {"member": "Sc", "r²SCAN+rVV10": -1.51, "r²SCAN": -1.34, "PBEsol": -1.42, "LDA": -1.62, "HSE06": -1.29}, {"member": "Y", "r²SCAN+rVV10": -1.56, "r²SCAN": -1.38, "PBEsol": -1.45, "LDA": -1.66, "HSE06": -1.31}, {"member": "La", "r²SCAN+rVV10": -1.69, "r²SCAN": -1.51, "PBEsol": -1.55, "LDA": -1.77, "HSE06": -1.42}, {"member": "Gd", "r²SCAN+rVV10": -1.58, "r²SCAN": -1.4, "PBEsol": -1.46, "LDA": -1.67, "HSE06": -1.32}], "agreement": {"margin": 0.015, "all methods": {"on_each_member's_sign": {"agree": 6, "disagree": 0}, "on_each_pair's_order": {"agree": 13, "disagree": 0, "too_close_to_tell": 2}}, "r²SCAN against r²SCAN+rVV10": {"on_each_member's_sign": {"agree": 6, "disagree": 0}, "on_each_pair's_order": {"agree": 14, "disagree": 0, "too_close_to_tell": 1}, "mean_difference": 0.178, "mean_absolute_difference_as_percent_of_the_mean_size": 10.9, "mean_absolute_difference_in_changes_between_members_as_percent_of_their_mean_size": 7.4}, "PBEsol against r²SCAN+rVV10": {"on_each_member's_sign": {"agree": 6, "disagree": 0}, "on_each_pair's_order": {"agree": 13, "disagree": 0, "too_close_to_tell": 2}, "mean_difference": 0.107, "mean_absolute_difference_as_percent_of_the_mean_size": 6.5, "mean_absolute_difference_in_changes_between_members_as_percent_of_their_mean_size": 20.6}, "LDA against r²SCAN+rVV10": {"on_each_member's_sign": {"agree": 6, "disagree": 0}, "on_each_pair's_order": {"agree": 13, "disagree": 0, "too_close_to_tell": 2}, "mean_difference": -0.122, "mean_absolute_difference_as_percent_of_the_mean_size": 7.5, "mean_absolute_difference_in_changes_between_members_as_percent_of_their_mean_size": 48.6}, "HSE06 against r²SCAN+rVV10": {"on_each_member's_sign": {"agree": 6, "disagree": 0}, "on_each_pair's_order": {"agree": 13, "disagree": 0, "too_close_to_tell": 2}, "mean_difference": 0.253, "mean_absolute_difference_as_percent_of_the_mean_size": 15.5, "mean_absolute_difference_in_changes_between_members_as_percent_of_their_mean_size": 22.9}}}, {"quantity": "the polar phase's d33 with its plane clamped, in pm/V", "methods_and_checks": ["DFT, for one domain at 0 K, from structures that the learned potential PET-MAD proposed. Each functional has its own relaxations. Signs are for an axis along the polarisation, as counted from the fluorite structure. This quantity wasn't checked against measurements in HfO2 or ZrO2."], "members": [{"member": "Al", "r²SCAN+rVV10": -4.73, "r²SCAN": -4.16, "PBEsol": -4.8, "LDA": -5.73, "HSE06": -3.8}, {"member": "Ga", "r²SCAN+rVV10": -4.45, "r²SCAN": -3.99, "PBEsol": -4.37, "LDA": -4.77, "HSE06": -3.68}, {"member": "Sc", "r²SCAN+rVV10": -4.05, "r²SCAN": -3.58, "PBEsol": -3.93, "LDA": -4.35, "HSE06": -3.3}, {"member": "Y", "r²SCAN+rVV10": -4.28, "r²SCAN": -3.75, "PBEsol": -4.08, "LDA": -4.53, "HSE06": -3.4}, {"member": "La", "r²SCAN+rVV10": -4.8, "r²SCAN": -4.21, "PBEsol": -4.5, "LDA": -4.97, "HSE06": -3.81}, {"member": "Gd", "r²SCAN+rVV10": -4.34, "r²SCAN": -3.82, "PBEsol": -4.1, "LDA": -4.55, "HSE06": -3.45}], "agreement": {"margin": 0.05, "all methods": {"on_each_member's_sign": {"agree": 6, "disagree": 0}, "on_each_pair's_order": {"agree": 13, "disagree": 1, "too_close_to_tell": 1}}, "r²SCAN against r²SCAN+rVV10": {"on_each_member's_sign": {"agree": 6, "disagree": 0}, "on_each_pair's_order": {"agree": 14, "disagree": 0, "too_close_to_tell": 1}, "mean_difference": 0.523, "mean_absolute_difference_as_percent_of_the_mean_size": 11.8, "mean_absolute_difference_in_changes_between_members_as_percent_of_their_mean_size": 18.4}, "PBEsol against r²SCAN+rVV10": {"on_each_member's_sign": {"agree": 6, "disagree": 0}, "on_each_pair's_order": {"agree": 13, "disagree": 1, "too_close_to_tell": 1}, "mean_difference": 0.145, "mean_absolute_difference_as_percent_of_the_mean_size": 3.8, "mean_absolute_difference_in_changes_between_members_as_percent_of_their_mean_size": 46.3}, "LDA against r²SCAN+rVV10": {"on_each_member's_sign": {"agree": 6, "disagree": 0}, "on_each_pair's_order": {"agree": 13, "disagree": 1, "too_close_to_tell": 1}, "mean_difference": -0.375, "mean_absolute_difference_as_percent_of_the_mean_size": 8.4, "mean_absolute_difference_in_changes_between_members_as_percent_of_their_mean_size": 86.9}, "HSE06 against r²SCAN+rVV10": {"on_each_member's_sign": {"agree": 6, "disagree": 0}, "on_each_pair's_order": {"agree": 13, "disagree": 0, "too_close_to_tell": 2}, "mean_difference": 0.868, "mean_absolute_difference_as_percent_of_the_mean_size": 19.5, "mean_absolute_difference_in_changes_between_members_as_percent_of_their_mean_size": 32.4}}}, {"quantity": "the tetragonal phase's mean static permittivity", "methods_and_checks": ["DFT, for one domain at 0 K, from structures that the learned potential PET-MAD proposed. Each functional has its own relaxations. Against measurements, the static permittivity of stress-free cells in r²SCAN+rVV10 had errors of −31 to +145% (8 values) in HfO2 and its alloys and −11 to +27% (6 values) in ZrO2 and its alloys."], "members": [{"member": "Al", "r²SCAN+rVV10": 39.1, "r²SCAN": 42.4, "PBEsol": 41.8, "LDA": 35.7, "HSE06": 40.4}, {"member": "Ga", "note": "In HSE06 the tetragonal cell has distorted with the cell's own period, and only 53% of the Hf and Zr that could have eight bonds keep them. That can halve its permittivity. The other methods are in a less distorted form.", "r²SCAN+rVV10": 40.5, "r²SCAN": 44.6, "PBEsol": 42.4, "LDA": 36.2, "HSE06": 36.0}, {"member": "Sc", "r²SCAN+rVV10": 48.6, "r²SCAN": 55.5, "PBEsol": 52.3, "LDA": 40.6, "HSE06": 52.1}, {"member": "Y", "r²SCAN+rVV10": 48.1, "r²SCAN": 57.4, "PBEsol": 51.6, "LDA": 39.4, "HSE06": 55.4}, {"member": "La", "r²SCAN+rVV10": 47.7, "r²SCAN": 56.9, "PBEsol": 50.7, "LDA": 38.5, "HSE06": 54.1}, {"member": "Gd", "r²SCAN+rVV10": 44.9, "r²SCAN": 52.9, "PBEsol": 47.6, "LDA": 37.5, "HSE06": 49.3}], "agreement": {"margin": 0.4, "all methods": {"on_each_member's_sign": {"agree": 6, "disagree": 0}, "on_each_pair's_order": {"agree": 11, "disagree": 3, "too_close_to_tell": 1}}, "r²SCAN against r²SCAN+rVV10": {"on_each_member's_sign": {"agree": 6, "disagree": 0}, "on_each_pair's_order": {"agree": 12, "disagree": 2, "too_close_to_tell": 1}, "mean_difference": 6.8, "mean_absolute_difference_as_percent_of_the_mean_size": 15.2, "mean_absolute_difference_in_changes_between_members_as_percent_of_their_mean_size": 63.5}, "PBEsol against r²SCAN+rVV10": {"on_each_member's_sign": {"agree": 6, "disagree": 0}, "on_each_pair's_order": {"agree": 14, "disagree": 0, "too_close_to_tell": 1}, "mean_difference": 2.92, "mean_absolute_difference_as_percent_of_the_mean_size": 6.5, "mean_absolute_difference_in_changes_between_members_as_percent_of_their_mean_size": 16.0}, "LDA against r²SCAN+rVV10": {"on_each_member's_sign": {"agree": 6, "disagree": 0}, "on_each_pair's_order": {"agree": 14, "disagree": 0, "too_close_to_tell": 1}, "mean_difference": -6.83, "mean_absolute_difference_as_percent_of_the_mean_size": 15.2, "mean_absolute_difference_in_changes_between_members_as_percent_of_their_mean_size": 58.5}, "HSE06 against r²SCAN+rVV10": {"on_each_member's_sign": {"agree": 6, "disagree": 0}, "on_each_pair's_order": {"agree": 11, "disagree": 3, "too_close_to_tell": 1}, "mean_difference": 3.07, "mean_absolute_difference_as_percent_of_the_mean_size": 10.2, "mean_absolute_difference_in_changes_between_members_as_percent_of_their_mean_size": 102.9}}}, {"quantity": "the monoclinic phase's mean static permittivity", "methods_and_checks": ["DFT, for one domain at 0 K, from structures that the learned potential PET-MAD proposed. Each functional has its own relaxations. Against measurements, the static permittivity of stress-free cells in r²SCAN+rVV10 had errors of −31 to +145% (8 values) in HfO2 and its alloys and −11 to +27% (6 values) in ZrO2 and its alloys."], "members": [{"member": "Al", "r²SCAN+rVV10": 19.4, "r²SCAN": 20.1, "PBEsol": 20.3, "LDA": 19.1, "HSE06": 19.3}, {"member": "Ga", "r²SCAN+rVV10": 19.1, "r²SCAN": 19.5, "PBEsol": 20.0, "LDA": 19.0, "HSE06": 18.8}, {"member": "Sc", "r²SCAN+rVV10": 19.2, "r²SCAN": 19.6, "PBEsol": 20.1, "LDA": 18.9, "HSE06": 18.8}, {"member": "Y", "r²SCAN+rVV10": 19.3, "r²SCAN": 19.7, "PBEsol": 20.1, "LDA": 19.0, "HSE06": 18.9}, {"member": "La", "r²SCAN+rVV10": 20.2, "r²SCAN": 20.7, "PBEsol": 21.0, "LDA": 19.8, "HSE06": 19.9}, {"member": "Gd", "r²SCAN+rVV10": 19.5, "r²SCAN": 19.9, "PBEsol": 20.3, "LDA": 19.2, "HSE06": 19.2}], "agreement": {"margin": 0.2, "all methods": {"on_each_member's_sign": {"agree": 6, "disagree": 0}, "on_each_pair's_order": {"agree": 5, "disagree": 0, "too_close_to_tell": 10}}, "r²SCAN against r²SCAN+rVV10": {"on_each_member's_sign": {"agree": 6, "disagree": 0}, "on_each_pair's_order": {"agree": 8, "disagree": 0, "too_close_to_tell": 7}, "mean_difference": 0.467, "mean_absolute_difference_as_percent_of_the_mean_size": 2.4, "mean_absolute_difference_in_changes_between_members_as_percent_of_their_mean_size": 27.7}, "PBEsol against r²SCAN+rVV10": {"on_each_member's_sign": {"agree": 6, "disagree": 0}, "on_each_pair's_order": {"agree": 7, "disagree": 0, "too_close_to_tell": 8}, "mean_difference": 0.85, "mean_absolute_difference_as_percent_of_the_mean_size": 4.4, "mean_absolute_difference_in_changes_between_members_as_percent_of_their_mean_size": 13.8}, "LDA against r²SCAN+rVV10": {"on_each_member's_sign": {"agree": 6, "disagree": 0}, "on_each_pair's_order": {"agree": 6, "disagree": 0, "too_close_to_tell": 9}, "mean_difference": -0.283, "mean_absolute_difference_as_percent_of_the_mean_size": 1.5, "mean_absolute_difference_in_changes_between_members_as_percent_of_their_mean_size": 23.1}, "HSE06 against r²SCAN+rVV10": {"on_each_member's_sign": {"agree": 6, "disagree": 0}, "on_each_pair's_order": {"agree": 8, "disagree": 0, "too_close_to_tell": 7}, "mean_difference": -0.3, "mean_absolute_difference_as_percent_of_the_mean_size": 1.5, "mean_absolute_difference_in_changes_between_members_as_percent_of_their_mean_size": 27.7}}}]}